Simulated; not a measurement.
{"material": "Al0.67Sc0.33N with La on 16.7% of the cation sites, as a (0001) film at -3% biaxial strain", "series": ["Wurtzites with 8 La on cation sites, in a cell of 48 formula units, as a film at -3% strain: the host changes", "Al0.67Sc0.33N with 8 X on cation sites, in a cell of 48 formula units, as a film at -3% strain: the element X changes", "Al0.67Sc0.33N with n La on cation sites, in a cell of 48 formula units, as a film at -3% strain: the number n changes", "Al0.67Sc0.33N with 8 La on cation sites, in a cell of 48 formula units, as a film: the strain changes"], "method": "Plane-wave PAW DFT in our DFT code, with static nuclei, in a neutral periodic cell of 48 formula units, Al24Sc16La8N48. Structures were searched with the learned potential PET-MAD, which also proposed the steps, and relaxed on r²SCAN+rVV10's forces at the k-point (¼, ¼, ¼). Values in r²SCAN, PBEsol and LDA are each relaxed again in that functional, on its own lattice, and HSE06's are single points on the r²SCAN+rVV10 structures. Energies, gaps and charges are taken on four k-points that include Γ, after a search for lower electronic states, which also tries spin in the main method, and in the others if the gap is narrow. A gap is between the last filled and the first empty level there, a defect's included. The smooth cutoff is centred at 570 eV, or 510 eV in HSE06. The film is a bulk cell with no surfaces, whose plane is held at this strain from the same composition's stress-free wurtzite phase (positive is tensile). Its height is free. The cations are in one fixed quasi-random arrangement. VASP 6.6.1 repeated the r²SCAN+rVV10 points at (¼, ¼, ¼) and 600 eV. Coordinations are Hoppe's effective ones, with their weighted bond lengths. The layered structure is the wurtzite's own cell, relaxed with each column's mean buckling held at zero, so it needn't be a minimum. Two cells' levels are lined up by the mean electrostatic potential at their N atoms. There is no vibrational, surface or interface energy.", "known_errors": ["The checks against measurements give mean differences, for r²SCAN+rVV10 unless another method is named. Our marks were set beforehand. A value's is in brackets, and changes between compositions or stresses have to be within 50% of their size, with 80% going the right way.", "The lattice constant a, against AlScN and GaScN films: 0.8% off on 13 values (mark 1%); the changes are 31% off; 9 of 9 go the right way. This met our marks.", "The ratio c/a, against AlScN, AlBN, GaScN and ZnMgO films: 0.9% off on 20 values (mark 1.5%); the changes are 33% off; 12 of 12 go the right way. This met our marks.", "The HSE06 gap, against AlScN, AlBN, AlYN and ZnMgO films: 12% off on 13 values (mark 10%); the changes are 39% off; 7 of 8 go the right way. This missed our marks.", "The dopant's share past which rock salt is lower than wurtzite, against where it first appears in films: 33% off on 4 values (mark 25%). This missed our marks. It's 49% against 35 to 40% in AlScN, 37% against 58% in ZnMgO, and 19% against 30% in AlCrN.", "Other dopants weren't checked, nor the effects of vacancies or strain.", "VASP's r²SCAN+rVV10 differs by 1% on 7 energies (of 339 meV per formula unit on average).", "In undoped crystals, on 33 energies (of 350 meV per formula unit on average), the differences from the RPA are 3% for r²SCAN+rVV10, 5% for r²SCAN, 9% for PBEsol, 6% for LDA and 4% for HSE06.", "A doped cell's stress-free phases are searched twice, the second time harder. So a lower form may remain.", "Another quasi-random arrangement of the dopants changed 36 energies between phases by 5% on average, and 27 meV per formula unit at most."], "doubts": ["Some of these results are doubtful; see the notes after them."], "energy_over_the_wurtzite_phase_meV_per_formula_unit": {"layered hexagonal (held flat)": {"r²SCAN+rVV10": 372.0, "r²SCAN": 366.3, "HSE06": 372.3, "r²SCAN+rVV10 in VASP": 373.7, "methods_agree_on_the_sign": "yes among these, but there is no value in PBEsol and LDA"}}, "lowest_of_these": {"r²SCAN+rVV10": "wurtzite", "r²SCAN": "wurtzite", "PBEsol": "wurtzite", "LDA": "wurtzite", "HSE06": "wurtzite", "r²SCAN+rVV10 in VASP": "wurtzite"}, "changes": {"from": "Al0.67Sc0.33N with La on 16.7% of the cation sites, as a (0001) film at 0% biaxial strain", "the layered hexagonal (held flat) phase's energy over the wurtzite phase's, in meV per formula unit": {"r²SCAN+rVV10": 118.8, "r²SCAN": 109.4, "HSE06": 117.1, "methods_agree_on_the_sign": "yes among these, but there is no value in PBEsol and LDA", "note": "The other case's record lists a doubt on this."}, "the wurtzite phase's gap, in eV": {"r²SCAN+rVV10": 0.0, "r²SCAN": 0.03, "PBEsol": 0.0, "LDA": -0.05, "HSE06": 0.01, "methods_agree_on_the_sign": "too close to tell"}, "the wurtzite phase's last filled and first empty levels, in eV": {"HSE06": [0.1, 0.11]}}, "phases": {"wurtzite": {"search": "PET-MAD relaxed 17 starts, of which 17 kept this phase, and r²SCAN+rVV10 refined 1.", "r²SCAN+rVV10": {"a_A": 3.314, "c_A": 5.346, "c_over_a": 1.613, "mean_u": 0.385, "least_and_most_buckling_of_a_column_A": [0.29, 0.83], "volume_per_cation_site_A3": 25.43, "by_element": {"Al": {"coordination": 4.0, "bond_A": 1.911, "bader_charge_e": 2.48}, "Sc": {"coordination": 4.0, "bond_A": 2.09, "bader_charge_e": 1.86}, "La": {"coordination": 4.0, "bond_A": 2.348, "bader_charge_e": 1.79}, "N": {"coordination": 3.4, "bond_A": 1.976, "bader_charge_e": -2.16}}, "mean_stress_in_the_plane_GPa": -5.9}, "r²SCAN": {"a_A": 3.32, "c_A": 5.362}, "PBEsol": {"a_A": 3.317, "c_A": 5.327}, "LDA": {"a_A": 3.29, "c_A": 5.279}, "gap_eV": {"r²SCAN+rVV10": 2.48, "r²SCAN": 2.53, "PBEsol": 2.1, "LDA": 2.07, "HSE06": 3.25}}, "layered hexagonal (held flat)": {"r²SCAN+rVV10": {"a_A": 3.314, "c_A": 5.349, "c_over_a": 1.614, "mean_u": 0.5, "least_and_most_buckling_of_a_column_A": [0.0, 0.0], "volume_per_cation_site_A3": 25.44, "by_element": {"Al": {"coordination": 3.5, "bond_A": 1.848, "bader_charge_e": 2.47}, "Sc": {"coordination": 4.0, "bond_A": 2.072, "bader_charge_e": 1.85}, "La": {"coordination": 3.5, "bond_A": 2.322, "bader_charge_e": 1.79}, "N": {"coordination": 3.0, "bond_A": 1.919, "bader_charge_e": -2.15}}, "mean_stress_in_the_plane_GPa": -14.0}, "r²SCAN": {"a_A": 3.32, "c_A": 5.439}, "gap_eV": {"r²SCAN+rVV10": 2.18, "r²SCAN": 2.11, "HSE06": 2.91}, "last_filled_and_first_empty_levels'_shifts_from_the_wurtzite_phase_eV": {"HSE06": [0.18, -0.16]}}}, "r²SCAN+rVV10_structure_of_the_wurtzite_phase": {"cell_A": [[9.943, 0.0, 0.0], [0.0, 11.481, 0.0], [0.0, 0.0, 10.693]], "fractional_positions": {"Al": "0.0049 0.0081 0.0030; 0.1687 0.2360 0.0188; 0.9936 0.1545 0.2421; 0.9937 0.0043 0.4895; 0.9977 0.1448 0.7475; 0.1681 0.9341 0.2466; 0.0065 0.5121 0.5138; 0.9993 0.6756 0.7706; 0.1577 0.9229 0.7551; 0.3505 0.1628 0.2471; 0.5024 0.4073 0.2694; 0.5156 0.2507 0.4869; 0.3515 0.5010 0.0121; 0.4955 0.7520 0.0146; 0.5023 0.9272 0.2488; 0.4840 0.7528 0.4910; 0.4946 0.9130 0.7542; 0.8493 0.2361 0.9966; 0.6703 0.1758 0.2382; 0.8367 0.2441 0.4972; 0.6721 0.1533 0.7531; 0.8325 0.9328 0.2438; 0.6548 0.4948 0.4678; 0.8389 0.9231 0.7726", "Sc": "0.1802 0.4145 0.2227; 0.0082 0.4918 0.0091; 0.1756 0.7581 0.9823; 0.1511 0.7701 0.5216; 0.3291 0.9931 0.0037; 0.4905 0.2525 0.9888; 0.3372 0.9913 0.4877; 0.3344 0.1519 0.7457; 0.4951 0.4054 0.7098; 0.3382 0.6866 0.2460; 0.3308 0.5190 0.4806; 0.3310 0.6756 0.7433; 0.6643 0.0048 0.9891; 0.8479 0.3905 0.2814; 0.8358 0.7622 0.9949; 0.6557 0.6747 0.2339", "La": "0.1704 0.2505 0.4755; 0.1747 0.4108 0.7779; 0.0052 0.6806 0.2575; 0.6664 0.0226 0.4998; 0.8302 0.4004 0.7254; 0.6722 0.4636 0.0349; 0.7981 0.7552 0.5282; 0.6368 0.6551 0.7799", "N": "0.0029 0.0015 0.1821; 0.1701 0.2264 0.2039; 0.9718 0.1567 0.4198; 0.1532 0.4473 0.4230; 0.9956 0.9889 0.6821; 0.1531 0.2224 0.6941; 0.0094 0.1642 0.9382; 0.1929 0.4036 0.0083; 0.9914 0.4864 0.1936; 0.1857 0.7851 0.1727; 0.9937 0.6685 0.4745; 0.1509 0.9349 0.4263; 0.0095 0.5287 0.6931; 0.1529 0.7622 0.7232; 0.0059 0.6628 0.9513; 0.1524 0.9325 0.9302; 0.3388 0.0063 0.2015; 0.5029 0.2569 0.1873; 0.3784 0.1572 0.4237; 0.4905 0.4048 0.4454; 0.3283 0.9826 0.6935; 0.5206 0.2239 0.6679; 0.3214 0.1637 0.9431; 0.4762 0.4176 0.9098; 0.3717 0.5061 0.1922; 0.4951 0.7781 0.1839; 0.3163 0.6948 0.4431; 0.5001 0.9010 0.4223; 0.3357 0.5119 0.6705; 0.4908 0.7720 0.6671; 0.3534 0.6569 0.9452; 0.4931 0.8972 0.9317; 0.6620 0.0134 0.2002; 0.8379 0.2309 0.1732; 0.6792 0.2107 0.4107; 0.8541 0.4114 0.4784; 0.6647 0.9894 0.7337; 0.8328 0.1985 0.6692; 0.6771 0.1817 0.9292; 0.8630 0.3898 0.9427; 0.6725 0.4794 0.2567; 0.8175 0.7790 0.1908; 0.6206 0.6543 0.4312; 0.8503 0.9250 0.4197; 0.6503 0.4989 0.6485; 0.8381 0.7602 0.7592; 0.6567 0.6635 0.0058; 0.8472 0.9404 0.9469"}}, "notes_on_the_results": {"doubts": ["In PBEsol, the layered phase distorted past our own limit of 0.40 Å rms. It ended 0.43 Å rms from that lattice's sites.", "In LDA, the layered phase distorted past our own limit of 0.40 Å rms. It ended 0.46 Å rms from that lattice's sites."]}, "run_times": ["one phase's search with PET-MAD, and its r²SCAN+rVV10 relaxations in our DFT code, 2 runs (96 atoms): 278 to 316 s each on 8 vCPUs (AMD EPYC).", "one phase's r²SCAN+rVV10 relaxations in our DFT code as a clamped film, with starts and steps from PET-MAD (96 atoms): 153 s on 8 vCPUs (AMD EPYC).", "one route's r²SCAN+rVV10 relaxations and elastic bands in our DFT code, with starts and steps from PET-MAD (96 atoms): 2,245 s on 8 vCPUs (Intel Xeon).", "r²SCAN+rVV10 single points in our DFT code, with a search for lower electronic states and Bader charges (96 atoms): 770 s on 8 vCPUs (Intel Xeon).", "the phases, bands and saddle relaxed again in r²SCAN, in our DFT code, with steps from PET-MAD (96 atoms): 2,278 s on 8 vCPUs (Intel Xeon).", "r²SCAN single points in our DFT code, with a search for lower electronic states (96 atoms): 415 s on 8 vCPUs (Intel Xeon).", "the phases, bands and saddle relaxed again in PBEsol, in our DFT code, with steps from PET-MAD (96 atoms): 2,643 s on 8 vCPUs (Intel Xeon).", "PBEsol single points in our DFT code, with a search for lower electronic states (96 atoms): 106 s on 8 vCPUs (Intel Xeon).", "the phases, bands and saddle relaxed again in LDA, in our DFT code, with steps from PET-MAD (96 atoms): 2,869 s on 8 vCPUs (Intel Xeon).", "LDA single points in our DFT code, with a search for lower electronic states (96 atoms): 51 s on 8 vCPUs (AMD EPYC).", "HSE06 single points in our DFT code, with a search for lower electronic states (96 atoms): 1,117 s on 16 vCPUs (Intel Xeon)."]}